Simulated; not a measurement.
{"formula": "BaAg9In2", "space_group": "R-3m", "property": "electric field gradients and quadrupole couplings", "method": {"name": "r²SCAN", "program": "dft", "known_error": "In our tests on 74 crystals, 83 quadrupole couplings of various elements lay typically 10% from the measured ones, and within 25% four times in five, though small ones can be far off."}, "notes": ["The gradients are for atoms at rest. Vzz is the tensor's principal value of largest size. A coupling is the size of eQVzz/h, for the isotope's tabulated quadrupole moment Q (Stone, IAEA, INDC(NDS)-0833, 2021). A site's number counts its element's sites in the structure's order.", "Spin–orbit coupling is left out, which can move the gradients at and beside In. In our tests it moved some heavy elements' by next to nothing, and Bi's in Bi₂Se₃ by over half."], "caution": "Some of these results are doubtful; see the notes after them.", "values": {"sites": {"Ba": {"Vzz_1e21_V_per_m2": 0.95, "asymmetry": 0.0, "isotope": "137Ba", "quadrupole_coupling_size_MHz": 5.43, "highest_NQR_line_MHz": 2.72}, "Ag1": {"Vzz_1e21_V_per_m2": -7.28, "asymmetry": 0.0}, "Ag2": {"Vzz_1e21_V_per_m2": -13.8, "asymmetry": 0.0}, "Ag3": {"Vzz_1e21_V_per_m2": -7.96, "asymmetry": 0.47}, "In": {"Vzz_1e21_V_per_m2": -3.04, "asymmetry": 0.0, "Vzz_axis": "along c", "isotope": "115In", "quadrupole_coupling_size_MHz": 56.8, "highest_NQR_line_MHz": 9.46}}}, "structure": {"cell": {"a": 5.695, "c": 27.026}, "sites": [["Ba", "3a", 0, 0, 0], ["Ag", "3b", 0, 0, 0.5], ["Ag", "6c", 0, 0, 0.3342], ["Ag", "18h", 0.1636, 0.8364, 0.2467], ["In", "6c", 0, 0, 0.1442]], "relaxed_in": "r²SCAN", "starting_structure": "a calculated one from the Alexandria database"}, "ground_state": {"method": "r²SCAN", "program": "dft", "energy_above_hull_meV_per_atom": 78, "magnetic_order": "none"}, "notes_on_the_results": {"notes": ["At In, a coarser mesh of k-points changes the gradient by 10%.", "By Löwdin's projections, In's p orbital along the axis of Vzz holds 0.81 electrons, and the two across it 0.74 each on average. These counts move charge from anions to cations, so they compare only between sites with like neighbours, and to about 0.03 electron. In our tests an imbalance of under 0.2 electron followed the gradient poorly.", "At Ba, Ag1, Ag2 and Ag3, a coarser mesh of k-points may change the gradient by up to a quarter, or by 0.04 × 10²¹ V/m² where it is small."]}, "run_times": {"this_property": ["r²SCAN single point with electric field gradients (12 atoms, 864 k-points): 15 s on 16 vCPUs (AMD EPYC).", "r²SCAN single point with electric field gradients (12 atoms, 392 k-points): 24 s on 4 vCPUs (AMD EPYC).", "r²SCAN single point (12 atoms, 392 k-points): 33 s on 4 vCPUs (AMD EPYC).", "Together these used 7.8 vCPU-minutes."]}}